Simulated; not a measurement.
{"formula": "CaPb2I6", "space_group": "R-3m", "property": "relaxed structure and formation energy", "method": {"name": "r²SCAN+rVV10", "program": "dft", "known_error": "On layered crystals in our tests, it missed measured formation enthalpies by 0.08 eV per atom and volumes by 1.9% on average. Its competing phases and elements may have used any of our builds. Put on one zero, their energies agreed within 0.13 meV per atom in nine of ten, but about one magnetic run in fifty ended in another state."}, "notes": ["A learned potential took the relaxation's first steps, and DFT finished it. No distortion of lower symmetry was looked for, except any that an order of spins or orbitals brings, so the crystal may be unstable against one.", "The values with spin–orbit coupling rest on a further run, with no atom moved. All the others leave it out. In our tests on four compounds of Pb, formation energies lay 0.12 eV per atom below measured enthalpies on average without the coupling, and 0.03 below with it.", "The hull is built from a list of measured and predicted phases of these elements, in the same method. Most of those were relaxed by a learned potential and then loosely by DFT, which in a few left the potential's cell as it was.", "Without spin–orbit coupling, which lowers free atoms of Tl, Pb, Bi and Po, the cohesive energy is too high.", "A label such as I1 counts that element's sites, in the structure's order.", "Through its 6 I, Ca shares edges with 6 Ca. Through its 6 I, Pb shares edges with 6 Pb.", "The formation energy is relative to fcc Ca, fcc Pb and solid I₂.", "Without spin–orbit coupling, the gap in r²SCAN+rVV10 of a halide of Tl or Pb is typically about 10% too narrow.", "With spin–orbit coupling a gap in r²SCAN+rVV10 is usually too narrow, so it needn't be nearer the real one than the gap without."], "values": {"formation_energy_eV_per_atom": -1.103, "energy_above_hull_meV_per_atom": 2, "cohesive_energy_eV_per_atom": 3.01, "band_gap_eV": 2.73, "gap_is_direct": true, "least_direct_gap_eV": 2.73, "density_g_per_cm3": 5.37, "volume_Å3_per_atom": 41.74, "magnetic_order": "none", "formation_energy_with_spin_orbit_eV_per_atom": -1.039, "band_gap_with_spin_orbit_eV": 1.85, "least_direct_gap_with_spin_orbit_eV": 1.85, "dimensions_of_bonding": 2, "is_polar": false, "nearest_neighbours_Å": {"Ca–I": 3.14, "Pb–I": 3.23}, "neighbours": {"Ca": "6 I at 3.14 Å [CaI₆ octahedron]", "Pb": "6 I at 3.23 Å [PbI₆ octahedron]", "I1": "3 Pb at 3.23 Å", "I2": "3 Pb at 3.23 Å", "I3": "3 Ca at 3.14 Å"}, "lowest_mixture_of_other_formulas": [{"formula": "PbI2", "space_group": "P6_3mc", "share_of_atoms": 0.5, "formation_energy_eV_per_atom": -0.732, "structure_is_from": "the Materials Project"}, {"formula": "Ca2PbI6", "space_group": "P-31m", "share_of_atoms": 0.5, "formation_energy_eV_per_atom": -1.477, "structure_is_from": "Alexandria"}], "energy_above_that_mixture_meV_per_atom": 2}, "structure": {"cell": {"a": 4.529, "c": 63.448}, "sites": [["Ca", "3a", 0, 0, 0], ["Pb", "6c", 0, 0, 0.444], ["I", "6c", 0, 0, 0.0808], ["I", "6c", 0, 0, 0.1927], ["I", "6c", 0, 0, 0.3059]], "relaxed_in": "r²SCAN+rVV10", "before_relaxation": {"source": "a calculated one, made by putting other elements into a structure from the Materials Project or the Crystallography Open Database and relaxing it with the learned potential PET-OMat", "space_group": "R-3m", "cell": {"a": 4.633, "c": 67.659}, "sites": [["Ca", "3a", 0, 0, 0], ["Pb", "6c", 0, 0, 0.4443], ["I", "6c", 0, 0, 0.0832], ["I", "6c", 0, 0, 0.1947], ["I", "6c", 0, 0, 0.3079]]}}, "notes_on_the_results": {"notes": ["The strongest bonds, judged by their lengths, form layers, and the shortest contact between those is I–I at 4.21 Å.", "Another structure of this formula, one from Alexandria in space group C2/m, is level with the crystal, and has nearly the same volume.", "No moments survive from a start with parallel spins.", "The band gap is direct, at Γ."]}, "run_times": {"relaxation_and_ground_state": ["r²SCAN+rVV10 single point, 2 runs (9 atoms, 25 k-points): 7 s and 8 s (spin-polarised) on 4 vCPUs.", "r²SCAN+rVV10 relaxation, 2 runs (9 atoms): 18 s (25 k-points, 7 steps) and 19 s (128 k-points, 2 steps) on 4 vCPUs (Intel Xeon 6975P-C).", "r²SCAN+rVV10 single point with band energies, 3 runs (9 atoms, 25 k-points): from 7 s (bands at 7 k-points) to 39 s (bands at 39 k-points) on 4 vCPUs (Intel Xeon), summing to 64 s.", "r²SCAN+rVV10+SOC single point with band energies, 2 runs (9 atoms, 25 k-points): 9 s (bands at 9 k-points) and 15 s (with a search for the band edges over many further k-points) on 16 vCPUs (Intel Xeon).", "Together these used 14 vCPU-minutes."]}}